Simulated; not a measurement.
{"formula": "NbAl2", "space_group": "Cmcm", "property": "Bader charges", "method": {"name": "r²SCAN, with Bader's analysis of the density", "program": "our DFT code", "known_error": "In our tests on over 100 crystals, our DFT code's and VASP's mean charges of an element differed by 0.01 e in the median, and by about 0.3 e at most, in perchlorates, where our DFT code's match a calculation with all the electrons."}, "notes": ["Sites are numbered by element in the order of the structure's list, and are given only where an element's atoms differ by 0.05 e or more.", "A Bader charge is not an oxidation state: in a salt it's usually smaller, and in an alloy it also counts how the atoms share the space.", "Our own script averages the atoms' charges, and gives any maximum of the density on a bond between two like atoms of a non-metal or metalloid to those atoms.", "Electrons between the atoms, as in an electride, count as an atom's unless the density has a maximum there."], "structure": {"cell": {"a": 3.885, "b": 13.351, "c": 3.775}, "sites": [["Nb", "4c", 0, 0.0875, 0.25], ["Al", "4c", 0, 0.4235, 0.25], ["Al", "4c", 0, 0.7503, 0.25]], "relaxed_in": "r²SCAN", "starting_structure": "a calculated one from the Alexandria database"}, "values": {"mean_charges_e": {"Nb": -0.24, "Al": 0.12}, "charges_of_unlike_sites_e": {"Al1": 0.16, "Al2": 0.08}, "mean_basin_volumes_Å3": {"Nb": 19.7, "Al": 14.6}}, "ground_state": {"method": "r²SCAN", "program": "our DFT code", "energy_above_hull_meV_per_atom": 77, "magnetic_order": "none"}, "notes_on_the_results": {"notes": ["The remaining notes are on the crystal's structure and ground state.", "Another structure of this formula, one from Alexandria in space group I4_1/amd, lies 27 meV per atom below the crystal."]}, "run_times": {"this_property": ["Our DFT code, r²SCAN single point with Bader charges (6 atoms, 972 k-points): 49 s on 4 vCPUs (Intel Xeon)."]}}